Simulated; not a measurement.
{"formula": "Ba2OF2", "space_group": "P4_2/mcm", "property": "refractive index and optical absorption", "method": {"name": "r²SCAN by independent particles, moved to HSE06's gap, without excitons, local fields, phonons or spin–orbit coupling", "program": "dft", "known_error": "In our tests on 54 crystals with direct gaps over 1.2 eV, it missed the refractive index measured below the gap by 3% on average, while Abbe numbers were about a quarter too high, and absorption near the edge was often only half the measured."}, "notes": ["The onsets share the error of HSE06's gap. In our tests on 150 semiconductors to which it gave 1 to 4 eV, HSE06 missed the measured gap by 0.3 eV on average, and was up to about 1 eV too narrow in ionic ones.", "The remaining notes are on the crystal's structure and ground state.", "The gap in r²SCAN is typically 20 to 30% too narrow, by our tests."], "values": {"refractive_index_at_long_wavelengths": 1.65, "electronic_permittivity": 2.73, "refractive_index_at_589_nm": 1.69, "refractive_index_at_589_nm_by_polarisation": {"across c": 1.68, "along c": 1.71}, "birefringence_at_long_wavelengths": 0.027, "birefringence_at_589_nm": 0.031, "abbe_number": 22, "onset_of_direct_absorption_at_1_per_μm_eV": 3.7, "onset_above_band_gap_eV": 0.09, "onset_of_direct_absorption_at_10_per_μm_eV": 4.34, "direct_absorption_at_589_nm_per_μm": 0, "efficiency_of_an_ideal_solar_cell_0.5_μm_thick_by_direct_absorption_percent": 0.5}, "structure": {"cell": {"a": 6.295, "c": 6.29}, "sites": [["Ba", "4i", 0.2121, 0.2121, 0], ["O", "2b", 0, 0, 0.25], ["F", "4e", 0, 0.5, 0.25]], "relaxed_in": "r²SCAN", "starting_structure": "a calculated one from the Open Quantum Materials Database"}, "ground_state": {"method": "r²SCAN", "program": "dft", "energy_above_hull_meV_per_atom": 100, "magnetic_order": "none"}, "notes_on_the_results": {"notes": ["Every transition is moved up by 0.84 eV, which makes the least direct gap 3.68 eV, as in HSE06. The band gap in HSE06 is 3.61 eV, and without phonons nothing is absorbed between the two.", "The transition across r²SCAN's least direct gap, at Γ, is weak: its Kane energy 2|p|²/m is 0.87 eV, as a mean over polarisations (0.00 across c and 2.6 along c). The first transition at that point whose mean Kane energy is 1 eV or more lies 2.46 eV higher.", "Some polarisation reaches 1 per μm at 3.68 eV, and at 3.80 eV all of them do, a spread of 0.12 eV. By axis, it is first reached at 3.80 eV across c and 3.68 eV along c.", "Up to 11 eV, the mean ε₂, smoothed by 0.1 eV, has peaks of 2.1 at 4.7 eV, 1.1 at 6.3 eV and 2.7 at 9.3 eV.", "The remaining notes are on the crystal's structure and ground state.", "The crystal's relaxation began in space group P4_2/nmc with 20 atoms in the primitive cell, and ended within 0.03 Å of the higher symmetry of space group P4_2/mcm.", "Another structure of this formula, one from Alexandria in space group Ibam, lies 25 meV per atom below the crystal."]}, "run_times": {"this_property": ["HSE06 single point with band energies (10 atoms, 36 k-points, bands at 4 k-points): 9 s on 16 vCPUs (AMD EPYC).", "r²SCAN single point with independent-particle optics (10 atoms, 5×5×5 k-mesh, 106 bands, k·p interpolation between the k-points): 26 s on 4 vCPUs (AMD EPYC).", "r²SCAN single point with independent-particle optics (10 atoms, 5×5×5 k-mesh, 1 k-point for the optics, 41 empty bands): 10 s on 4 vCPUs (AMD EPYC).", "Together these used 4.8 vCPU-minutes."]}}